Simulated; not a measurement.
{"formula": "BaSrZnAs2", "space_group": "Cmc2_1", "property": "spin–orbit splittings at the band edges", "method": {"name": "r²SCAN with spin–orbit coupling", "program": "dft", "known_error": "In our tests on 11 semiconductors with no atom heavier than tellurium, r²SCAN's split-off energies were typically 5% under the measured ones (in Carrier and Wei, arXiv:cond-mat/0403409), while its gaps are usually too narrow, and its spin splittings have had only one test against measurement (Sakano et al., arXiv:1205.3005)."}, "notes": ["The bands, and so the gap, were made self-consistent with spin–orbit coupling, with no atom moved."], "caution": "The crystal's structure or ground state is in some doubt; see the notes after the results.", "structure": {"cell": {"a": 4.407, "b": 17.105, "c": 7.53}, "sites": [["Ba", "4a", 0, 0.2059, 0], ["Sr", "4a", 0, 0.0292, 0.3151], ["Zn", "4a", 0, 0.4111, 0.1651], ["As", "4a", 0, 0.1594, 0.5867], ["As", "4a", 0, 0.4416, 0.5227]], "relaxed_in": "r²SCAN+rVV10", "starting_structure": "a guess, made by putting other elements into another crystal's structure, and relaxing or resizing it with learned potentials"}, "values": {"r²SCAN_gap_without_the_coupling_eV": 0.86, "r²SCAN_gap_with_the_coupling_eV": 0.82, "valence_top_at": "Γ", "conduction_bottom_at": "Γ", "valence_split_off_energy_eV": 0.23, "valence_spin_splitting_meV": 0, "valence_spin_splitting_coefficient_α_eV_Å": 0.15, "conduction_spin_splitting_meV": 0, "conduction_spin_splitting_coefficient_α_eV_Å": 0.09}, "ground_state": {"method": "r²SCAN+rVV10", "program": "dft", "energy_above_hull_meV_per_atom": 0, "magnetic_order": "none"}, "notes_on_the_results": {"notes": ["Without the coupling, the valence edge at Γ has three levels within 229 meV. With it, the second pair of levels there lies 150 meV lower than the first, and the third 353 meV lower. That fits one threefold level which the crystal field has split, with a split-off energy of 228 meV, though the levels' orbitals weren't examined.", "Without the coupling, the conduction edge isn't a threefold level that lies clear of the other bands, so it gets no split-off energy.", "Spins at the valence edge: the band's two branches lie within 1 meV of each other. Near Γ they part by 2αk, with a linear coefficient α of 0.15 eV Å along [0 1 0], 0.07 along [1 0 0], and next to nothing at right angles to both. The spins turn the opposite way to k as k goes round the point, in Dresselhaus's pattern. Their component along any one axis makes up at most 71% of their squared length, with each direction of k weighted by its splitting squared. Rashba's pattern makes up 5% of the spins' squared length, with the same weights.", "Spins at the conduction edge: the band's two branches lie within 1 meV of each other. Near Γ they part by 2αk, with a linear coefficient α of 0.09 eV Å along [0 1 0], under 0.05 along [1 0 0], and next to nothing at right angles to both. The spins circle round the point at right angles to k, in Rashba's pattern. Their component along any one axis makes up at most 78% of their squared length, with each direction of k weighted by its splitting squared. Rashba's pattern makes up 91% of the spins' squared length, with the same weights.", "The remaining notes are on the crystal's structure and ground state.", "At its size, the gap in r²SCAN+rVV10 is typically 20 to 40% too narrow, by our tests, and can be under half the real one."]}, "run_times": {"this_property": ["r²SCAN single point, 2 runs (10 atoms): 12 s (45 k-points) and 23 s (160 k-points) on 4 vCPUs (AMD EPYC).", "r²SCAN single point with band energies (10 atoms, 80 k-points, bands at 83 k-points): 16 s on 16 vCPUs (AMD EPYC).", "r²SCAN single point with band energies (10 atoms, 80 k-points, bands at 4 k-points): 13 s on 4 vCPUs (AMD EPYC).", "r²SCAN+SOC single point with band energies (10 atoms, 48 k-points, with a search for the band edges over many further k-points): 52 s on 16 vCPUs (AMD EPYC).", "Together these used 21 vCPU-minutes."]}}